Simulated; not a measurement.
{"material": "amorphous B₄₆Na₂₀Si₂₀Ge₁₄ oxide", "family": "silicate glasses and oxynitrides", "design": {"base": "B", "second": "Na", "second_percent": 20, "third": "Si", "third_percent": 20, "fourth": "Ge", "fourth_percent": 14, "nitrogen": 0}, "nominal_atomic_percent": {"B": 18.62, "Ge": 5.67, "Na": 8.1, "O": 59.51, "Si": 8.1}, "method": "One cell of this glass, which learned potentials quenched from the melt and DFT then relaxed. One cell's values scatter about the glass's. Springs kept the hot anions from pairing. So fast a quench leaves more disorder than a real glass has, and the composition may really crystallise or unmix. VASP then calculated the cells in r²SCAN+rVV10 at one k-point, without spin. A cell counts as relaxed if no force is over 0.15 eV/Å. A learned potential proposes how the ions follow a strain or a field, and directions in which it slides are pinned. That can leave one cell's modulus a fifth too high. The moduli are Voigt's averages, an upper bound. Neighbours are counted within 1.32 times the cation's usual distance to its three nearest anions, and their means are over the cations. The mean bond length averages each kind of bond's median. The formation energy is from the elements' crystals and molecules, whose runs had their own cutoff and k-meshes, with no correction. The electrons' responses are plain r²SCAN's. The spectrum is of independent electrons on a finer mesh, with the empty bands raised by HSE06's shift. Tauc's line is fitted where α is 30,000 to 100,000 per cm, and no gap is given where it ends well below the cells' lowest transitions. The index is at 633 nm, from ε∞ in a finite field, with that spectrum's dispersion.", "check_against_measurements": {"summary": "Against measurements on dense films and bulk glasses of oxides and oxynitrides, this method's mean error, and its root-mean-square error in a change, were: density 1% low and 5% (45 cases); Young's modulus 18% low and 21% (29 cases); index 1% high and 3% (34 cases); dielectric constant κ 3% low and 37% (76 cases); Tauc gap 13% low and 23% (31 cases, and 1 with no value). Over amorphous materials of all sorts, they were 1% high and 2% for 50 bond lengths, and 1% high and 13% for 53 coordination numbers. No formation energy or thermal conductivity was compared.", "properties": {"density": {"bar": "met", "least_change_taken_as_resolved": "12%"}, "Young's modulus": {"bar": "missed, with an error in a change of 21% (23% among films), against a bar of 11% and 64% for predicting no change", "least_change_taken_as_resolved": "26%"}, "refractive index": {"bar": "missed, with an error in a change of 4.1% among films, against a bar of 3.5% and 19% for predicting no change", "least_change_taken_as_resolved": "7%"}, "dielectric constant κ": {"bar": "missed, with an error in a change of 37% (45% among films), against a bar of 15% and 90% for predicting no change", "least_change_taken_as_resolved": "57%"}, "Tauc gap": {"bar": "missed, with an error in a change of 23%, against a bar of 9% and 39% for predicting no change", "least_change_taken_as_resolved": "26%"}, "mean bond length": {"bar": "missed, with an error in a change of 2.7% among films, against a bar of 2% and 22% for predicting no change", "least_change_taken_as_resolved": "4%"}, "mean coordination number": {"bar": "missed, with an error in a change of 13% (15% among films), against a bar of 10% and 69% for predicting no change", "least_change_taken_as_resolved": "17%"}}}, "atoms_in_the_cell": {"B": 18, "Ge": 6, "Na": 8, "O": 59, "Si": 8}, "density_g_per_cm3": 2.392, "youngs_modulus_gpa": 29.549, "mean_coordination": 3.875, "mean_bond_length_angstrom": 1.773, "formation_energy_ev_per_atom": -2.447, "static_dielectric_constant": 5.046, "refractive_index": 1.486, "tauc_gap_ev": 6.515, "bulk_modulus_gpa": 17.895, "shear_modulus_gpa": 12.063, "electronic_dielectric_constant": 2.181, "hse06_gap_between_levels_at_gamma_ev": 5.252, "failures": [], "structure_from_the_learned_potential": {"cubic_cell_side_angstrom": 11.138, "positions_angstrom": {"B": [[3.471, 1.226, 6.442], [0.79, 5.862, 7.711], [2.503, 1.836, 2.141], [7.398, 1.871, 2.33], [3.518, 5.889, 5.301], [10.606, 4.663, 0.001], [2.162, 7.122, 9.135], [4.878, 2.272, 1.92], [4.261, 1.361, 10.542], [0.438, 3.373, 1.849], [3.735, 5.919, 10.418], [1.128, 8.151, 7.15], [10.186, 9.112, 4.604], [9.438, 0.324, 4.653], [3.562, 7.826, 4.029], [5.01, 4.49, 0.759], [1.454, 8.649, 4.818], [9.763, 5.435, 7.889]], "Ge": [[1.819, 0.259, 11.008], [8.295, 4.702, 5.777], [9.685, 2.784, 3.646], [6.554, 8.218, 8.069], [10.522, 2.106, 10.766], [5.106, 3.765, 9.42]], "Na": [[0.423, 5.394, 4.781], [4.222, 3.497, 4.377], [7.259, 9.633, 5.547], [4.487, 10.727, 1.962], [0.506, 10.962, 6.804], [3.57, 9.715, 7.608], [5.961, 0.688, 4.611], [2.561, 5.284, 2.175]], "O": [[3.865, 5.013, 9.402], [9.909, 10.397, 0.814], [6.354, 8.052, 9.82], [9.804, 6.617, 8.59], [10.334, 3.722, 10.159], [3.056, 7.079, 10.185], [1.834, 3.001, 2.114], [6.569, 4.679, 5.58], [1.994, 8.218, 8.359], [10.853, 7.928, 0.864], [8.245, 7.769, 0.518], [4.4, 1.788, 5.815], [0.784, 1.304, 10.056], [8.964, 8.626, 4.204], [8.16, 0.446, 4.848], [2.078, 0.646, 1.558], [10.001, 8.994, 9.754], [6.181, 6.603, 7.457], [0.165, 8.347, 4.414], [4.227, 5.633, 0.541], [10.967, 4.888, 7.493], [4.737, 3.749, 1.846], [6.068, 1.887, 2.63], [1.003, 6.753, 6.709], [8.176, 2.91, 2.762], [5.923, 3.987, 7.942], [1.416, 5.979, 8.912], [3.436, 0.248, 10.338], [0.478, 4.513, 0.909], [4.47, 2.141, 9.435], [1.759, 8.953, 6.106], [9.308, 3.426, 5.25], [2.557, 0.596, 7.028], [10.767, 2.261, 1.345], [8.585, 4.903, 7.487], [8.854, 6.179, 5.009], [8.29, 8.571, 7.725], [7.92, 0.804, 1.651], [9.728, 5.694, 0.045], [2.419, 8.565, 3.855], [5.796, 9.729, 3.668], [4.155, 5.159, 6.322], [9.069, 1.191, 10.421], [3.749, 1.79, 2.738], [1.164, 9.795, 10.918], [10.972, 3.825, 3.112], [5.712, 9.421, 7.26], [5.92, 4.09, 10.944], [4.816, 1.585, 0.614], [3.868, 7.237, 5.231], [9.376, 6.542, 2.535], [10.305, 1.21, 4.013], [5.939, 8.683, 1.238], [7.49, 10.203, 10.877], [6.953, 7.278, 3.337], [2.717, 5.296, 4.427], [10.934, 8.724, 7.392], [10.251, 10.363, 5.114], [4.356, 7.637, 2.935]], "Si": [[5.679, 5.2, 6.872], [8.57, 0.086, 0.377], [9.74, 8.221, 8.351], [8.5, 7.13, 3.755], [5.821, 8.379, 2.861], [10.781, 9.291, 0.0], [9.551, 6.967, 0.993], [7.001, 8.672, 0.02]]}}, "structure_relaxed_by_dft": {"cubic_cell_side_angstrom": 11.124, "positions_angstrom": {"B": [[3.415, 1.249, 6.5], [0.835, 5.847, 7.682], [2.5, 1.794, 2.1], [7.395, 1.853, 2.279], [3.478, 5.864, 5.283], [10.604, 4.641, 11.082], [2.17, 7.117, 9.146], [4.872, 2.217, 1.896], [4.232, 1.33, 10.496], [0.478, 3.367, 1.761], [3.776, 5.919, 10.4], [1.133, 8.153, 7.157], [10.178, 9.223, 4.638], [9.381, 0.418, 4.674], [3.56, 7.864, 4.062], [5.029, 4.443, 0.74], [1.482, 8.756, 4.843], [9.793, 5.363, 7.869]], "Ge": [[1.798, 0.21, 10.943], [8.294, 4.741, 5.761], [9.671, 2.83, 3.53], [6.53, 8.156, 8.084], [10.494, 2.089, 10.684], [5.112, 3.741, 9.381]], "Na": [[0.409, 5.266, 4.817], [4.068, 3.437, 4.347], [7.227, 9.694, 5.579], [4.361, 10.644, 1.948], [0.478, 10.955, 6.93], [3.565, 9.745, 7.666], [5.902, 0.748, 4.602], [2.58, 5.266, 2.14]], "O": [[3.92, 5.039, 9.361], [9.916, 10.366, 0.79], [6.345, 7.977, 9.842], [9.818, 6.541, 8.581], [10.305, 3.718, 10.082], [3.071, 7.073, 10.192], [1.856, 2.972, 2.066], [6.571, 4.679, 5.541], [1.981, 8.221, 8.382], [10.834, 7.875, 0.896], [8.219, 7.728, 0.578], [4.319, 1.799, 5.822], [0.757, 1.246, 9.976], [8.976, 8.704, 4.215], [8.103, 0.558, 4.868], [2.056, 0.612, 1.508], [9.98, 8.901, 9.759], [6.162, 6.539, 7.464], [0.197, 8.514, 4.403], [4.27, 5.607, 0.531], [11.01, 4.86, 7.439], [4.721, 3.697, 1.818], [6.067, 1.848, 2.593], [1.047, 6.755, 6.69], [8.156, 2.934, 2.657], [5.915, 3.921, 7.883], [1.435, 5.966, 8.901], [3.418, 0.203, 10.273], [0.559, 4.477, 0.787], [4.399, 2.148, 9.409], [1.77, 8.998, 6.15], [9.364, 3.569, 5.113], [2.523, 0.627, 7.132], [10.765, 2.253, 1.275], [8.62, 4.802, 7.476], [8.808, 6.301, 5.124], [8.266, 8.495, 7.735], [7.94, 0.78, 1.63], [9.688, 5.629, 0.124], [2.473, 8.686, 3.896], [5.757, 9.762, 3.699], [4.138, 5.113, 6.277], [9.041, 1.16, 10.363], [3.74, 1.725, 2.717], [1.166, 9.721, 10.888], [10.976, 3.854, 2.997], [5.689, 9.376, 7.292], [5.94, 4.026, 10.91], [4.793, 1.526, 0.584], [3.807, 7.216, 5.246], [9.367, 6.542, 2.616], [10.251, 1.255, 3.966], [5.93, 8.701, 1.265], [7.497, 10.146, 10.84], [6.957, 7.334, 3.384], [2.671, 5.279, 4.403], [10.902, 8.681, 7.382], [10.191, 10.459, 5.198], [4.361, 7.648, 2.974]], "Si": [[5.657, 5.154, 6.836], [8.568, 0.056, 0.35], [9.72, 8.146, 8.347], [8.502, 7.197, 3.815], [5.814, 8.41, 2.891], [10.768, 9.223, 0.007], [9.525, 6.921, 1.054], [6.989, 8.629, 0.044]]}}, "run_times": ["melt and quench on the learned potential PET-MAD-S 1.6 (with VASP's single points, to correct its pressure), 6 runs (96 to 101 atoms): 6,578 to 14,777 s each on 4 vCPUs (AMD EPYC).", "r²SCAN+rVV10 relaxation in VASP, 6 runs (96 to 101 atoms): 758 to 1,376 s each on 16 vCPUs (AMD EPYC).", "r²SCAN response to a field in VASP, 4 runs (96 to 101 atoms): 1,434 to 2,473 s each on 16 vCPUs (AMD EPYC).", "r²SCAN+rVV10 force constants in VASP, 4 runs (96 to 101 atoms): 939 to 1,616 s each on 16 vCPUs (AMD EPYC).", "r²SCAN+rVV10 elastic constants in VASP, 6 runs (96 to 101 atoms): 1,551 to 2,439 s each on 16 vCPUs (AMD EPYC).", "HSE06 levels in VASP, 4 runs (96 to 101 atoms): 122 to 182 s each on 16 vCPUs (AMD EPYC).", "r²SCAN optical spectrum in VASP, 4 runs (96 to 101 atoms): 528 to 898 s each on 16 vCPUs (AMD EPYC, Intel Xeon).", "r²SCAN response to a field in VASP (again, by damped steps, as the Born charges had missed their sum rule), 3 runs (96 to 101 atoms): 1,917 to 3,921 s each on 16 vCPUs (AMD EPYC)."]}